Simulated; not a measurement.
{"step": "Mo(N(CH3)2)(NH)* → Mo(N(CH3)2)* + NH*", "face": "β-Mo₂N(001)", "about": "Part of a network of reactions for the thermal atomic layer deposition of Mo2N on itself. The slab was cut from the crystal at rev-vdW-DF2's lattice (a = 4.244, c = 7.987 Å), and is 10.3 Å thick, with its lowest 67% of atoms held and Mo and N outermost. In rev-vdW-DF2 it had the lowest surface energy of 12 endings with the film's own formula, of 8 low-index faces that aren't polar, each in its smallest cell. In rev-vdW-DF2's tests of this slab with Cl, CO and an adatom, a finer k-mesh than the energies' moved an energy of adsorption by up to 0.03 eV (1.3%), a wider cell (where the site was the same) by 0.01 eV (0.4%), and more held layers by 0.01 eV (0.6%), where the percentages are of those energies' mean size. In rev-vdW-DF2 3.5% of the bulk crystal's phonon modes are imaginary, down to 125i cm⁻¹, so it may distort, though this slab didn't. By that functional's static energies this ending would take up more N wherever the film is stable, so a lone fragment here binds to a face that would probably be partly covered. Vibrations are taken on a rigid slab, so by the reduced mass the stretch of a bond to one of its N, other than H's, can be a quarter or more too low. The film is taken to be this form of the crystal, though it may grow in another, or be amorphous.", "method": "Plane-wave PAW DFT in our DFT code. rev-vdW-DF2 made the structures and vibrations, from starts that learned potentials proposed, and r²SCAN+rVV10, optB88-vdW and RPBE are single points on those structures. optB88-vdW is close kin to rev-vdW-DF2, so their agreement shows little, and RPBE has no dispersion, so it binds large fragments too weakly. A star marks what is adsorbed. Each fragment is alone in its cell on a clean face, where a film that grows is crowded and rough. Energies are electronic, with no zero-point energy unless they say so. The slab is Mo72N36, with its lowest 72 atoms held, in a cell of 1.08 nm² by 30 Å, with a dipole correction. Its k-mesh is 2×2 shifted for structures and 3×3 shifted for energies, which are extrapolated from a Gaussian smearing of 0.2 eV. Each energy had a search for lower electronic states. rev-vdW-DF2's also tested for a magnet, and the other methods have spin only where it found one. Wavenumbers are with the slab held still, so by the reduced mass the stretch of a bond to one of its atoms is too low, by up to about half where that atom is much the lighter. Reactants and products are each at their lowest found, and apart, from runs that aren't among those timed here. Atoms count as bonded within 1.22 times the sum of their covalent radii plus 0.1 Å, and hollows of different stacking aren't told apart.", "search": "The learned potential PET-MAD began 18 scans and 40 guesses with the bonds half made, and refined the lowest, which it also tried at 24 other places. Another learned potential climbed from 32 copies of the lowest tops. DFT tried 3 of the lowest paths, and a lower one may exist. Moves between sites and conformers are taken to be faster than the step. One calculator jumped between all these structures, which is the likely cause of any warning on its trajectory's energy.", "known_errors": ["Against 15 barriers of small molecules on Ru, Rh, Ir and NiAl, derived from measurements (three are those of functionals that match molecular beams, one of them RPBE), the mean absolute error was 0.41 eV (46% of the mean size) in rev-vdW-DF2, 0.50 (55%) in r²SCAN+rVV10, 0.35 (39%) in optB88-vdW and 0.16 (18%) in RPBE. On average rev-vdW-DF2 put the 7 from the gas 0.56 eV (77%) too low, the 5 splittings on the surface 0.29 eV (31%) too low and the 3 recombinations 0.28 eV (22%) too high. In rev-vdW-DF2, 29 differences between them of over 0.2 eV (0.87 on average) were 58% off, and 86% had the right sign. So rev-vdW-DF2 missed our pass mark (0.2 eV and 25%, with differences under 50% off and 85% right in sign). RPBE met it. Trends between faces are barely tested. No measured case had a halogen, a precursor or a large ligand, or was on Mo or a silicide.", "In all 26 whole reactions that were checked against tabulated enthalpies (of metal halides, carbonyls and RuO₄), all four methods put the way from the gaseous precursor to the film too far uphill, by a mean 1.6 to 1.9 eV a molecule (47% to 57% of the mean size). Their spread doesn't show this error, and how it's shared among the steps is unknown.", "A random 162 steps were searched again on PET-MAD alone, about three times as hard and from another seed. In rev-vdW-DF2 its top was over 0.1 eV lower (about 14% of a typical barrier) in 24, and that much higher in 11. Only 10 of the lower ones were converged saddles that lead to the products, and those were at most 0.5 eV lower.", "As a test of the program alone, VASP made r²SCAN+rVV10 single points on the same structures for 1099 steps of smaller fragments without spin. Its barriers differed from our DFT code's by a mean 0.004 eV (0.6% of their mean size), and by at most 0.03."], "outcome": "The top is a saddle that was converged on DFT's forces, with a negative curvature along its mode. DFT relaxations from its two sides gave the structures before and after it. Those could stop at 0.05 eV/Å, so either may be a shelf and no true minimum.", "top_above_the_reactants_eV": {"rev-vdW-DF2": 1.49, "r²SCAN+rVV10": 1.52, "optB88-vdW": 1.47, "RPBE": 1.62, "range": "0.15 eV, 10% of their mean size (0.05 eV without RPBE)"}, "reaction_energy_eV": {"rev-vdW-DF2": 0.7, "r²SCAN+rVV10": 0.85, "optB88-vdW": 0.68, "RPBE": 0.81, "range": "0.17 eV, 22% of their mean size (0.17 eV without RPBE)", "signs": "agree"}, "rates": {"about": "By transition-state theory, at kT/h over the highest in free energy of the top and the two sides, with no tunnelling, diffusion or count of equivalent paths. Where two fragments meet, a constant is per site, and is to be multiplied by both coverages. The adsorbate's atoms vibrate harmonically on a rigid slab, with imaginary modes and those under 50 cm⁻¹ raised to that, which understates the entropy of what is loosely bound.", "°C": [200, 300, 400], "forward": {"rev-vdW-DF2_zero_point_change_to_the_top_eV": -0.05, "rev-vdW-DF2_prefactor_over_the_top_at_300_°C_per_s": "7.8e+12", "log10_rate_constant_per_s": {"rev-vdW-DF2": [-2.5, 0.2, 2.1], "r²SCAN+rVV10": [-2.9, -0.1, 1.9], "optB88-vdW": [-2.3, 0.4, 2.3], "RPBE": [-3.9, -1.0, 1.1], "range": [1.6, 1.4, 1.2], "range_without_RPBE": [0.6, 0.5, 0.4]}}, "backward": {"rev-vdW-DF2_zero_point_change_to_the_top_eV": -0.04, "rev-vdW-DF2_prefactor_over_the_top_at_300_°C_per_s": "8.6e+12", "log10_rate_constant_per_s": {"rev-vdW-DF2": [5.0, 6.4, 7.4], "r²SCAN+rVV10": [6.2, 7.4, 8.3], "optB88-vdW": [5.0, 6.4, 7.4], "RPBE": [4.7, 6.2, 7.2], "range": [1.5, 1.2, 1.1], "range_without_RPBE": [1.2, 1.0, 0.9]}}}, "in_rev-vdW-DF2": {"apart": {"Mo(N(CH3)2)(NH)*": "Mo to 4 Mo; N to 1 Mo (×2)", "Mo(N(CH3)2)*": "Mo to 4 Mo; N to 1 Mo", "NH*": "N to 4 Mo"}, "along_the_path": {"before": {"eV_against_the_top_on_the_structures_mesh": -0.92, "parting_Mo1–N11_Å": 2.06, "bonded": "Mo to 4 Mo and 1 N; N to 1 Mo; N to 2 Mo"}, "top": {"eV_against_the_top_on_the_structures_mesh": 0.0, "parting_Mo1–N11_Å": 2.94, "bonded": "Mo to 4 Mo and 1 N; N to 1 Mo; N to 2 Mo"}, "after": {"eV_against_the_top_on_the_structures_mesh": -0.48, "parting_Mo1–N11_Å": 3.81, "bonded": "Mo to 4 Mo and 1 N; N to 1 Mo; N to 4 Mo"}}, "at_the_top": {"bonds_to_the_slab_Å": {"Mo1–N(s)": [1.96], "Mo1–Mo(s)": [2.44, 2.5, 3.1, 3.14], "N6–Mo(s)": [2.21], "N11–Mo(s)": [2.08, 2.11]}, "own_bonds_Å": {"Mo1–N6": 2.12, "C2–N6": 1.47, "N6–C7": 1.47}, "bader_charge_e": -0.82, "bader_charges_e": {"Mo1": 0.63, "C2": 0.29, "N6": -1.09, "C7": 0.3, "N11": -1.27}, "work_function_eV": {"clean": 4.15, "with_it": 3.43}, "d_band_centre_of_the_bonded_atoms_when_clean_eV": -0.3, "largest_move_of_a_slab_atom_Å": 0.4, "wavenumbers_cm-1": "289i 63 86 116 148 173 211 243 258 267 296 323 414 459 503 521 696 906 1003 1055 1107 1114 1194 1363 1391 1410 1426 1427 1440 2769 2833 2892 2900 2981 3003 3379", "structure_Å": "Mo1 0.00 0.00 1.48; C2 1.24 2.70 2.57; H3 0.29 3.06 2.16; H4 2.06 3.40 2.29; H5 1.18 2.72 3.68; N6 1.52 1.34 2.08; C7 2.69 0.81 2.80; H8 3.60 1.41 2.57; H9 2.89 -0.23 2.49; H10 2.54 0.84 3.89; N11 0.15 -2.90 1.04; H12 0.20 -3.24 2.00; Mo(s) -1.43 1.00 -0.23; Mo(s) 1.50 -2.10 -0.32; N(s) 0.05 -0.61 -0.38; Mo(s) 1.59 1.10 -0.11; Mo(s) -1.40 -2.20 -0.20"}}, "run_times": ["a search for a fragment's poses with the learned potential PET-MAD (120 atoms): 1,111 s on 16 vCPUs (AMD EPYC).", "a search for a step's saddles with the learned potential PET-MAD (120 atoms): 784 s on 16 vCPUs (Intel Xeon).", "rev-vdW-DF2 search for a saddle and its ends in our DFT code, with the learned potential PET-MAD choosing the steps, 2 runs (120 atoms): 1,503 to 3,972 s each on 16 vCPUs (Intel Xeon).", "rev-vdW-DF2 relaxation of a slab in our DFT code (108 atoms): 56 s on 16 vCPUs (AMD EPYC).", "rev-vdW-DF2 single point on a slab in our DFT code, with a search for lower electronic states, 3 runs (108 to 120 atoms): 44 to 733 s each on 16 vCPUs (AMD EPYC, Intel Xeon).", "r²SCAN+rVV10 single point on a slab in our DFT code, with a search for lower electronic states, 2 runs (108 to 120 atoms): 206 to 255 s each on 16 vCPUs (AMD EPYC).", "optB88-vdW single point on a slab in our DFT code, with a search for lower electronic states, 2 runs (108 to 120 atoms): 107 to 205 s each on 16 vCPUs (Intel Xeon).", "RPBE single point on a slab in our DFT code, with a search for lower electronic states, 2 runs (108 to 120 atoms): 61 to 207 s each on 16 vCPUs (AMD EPYC, Intel Xeon).", "searches for saddles and their ends with a learned potential, and not DFT (120 atoms): 25 s on one shared H100.", "rev-vdW-DF2 force constants of an adsorbate by finite differences in our DFT code, 2 runs (120 atoms): 727 to 1,178 s each on 16 vCPUs (AMD EPYC, Intel Xeon)."]}